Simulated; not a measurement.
{"formula": "K2Cu3As4O12", "space_group": "C2/m", "property": "Bader charges", "method": {"name": "r²SCAN+U (U = 3 eV on Cu), with Bader's analysis of the density", "program": "our DFT code", "known_error": "In our tests on over 100 crystals, our DFT code's and VASP's mean charges of an element differed by 0.01 e in the median, and by about 0.3 e at most, in perchlorates, where our DFT code's match a calculation with all the electrons."}, "notes": ["Sites are numbered by element in the order of the structure's list, and are given only where an element's atoms differ by 0.05 e or more.", "A Bader charge is not an oxidation state: in a salt it's usually smaller, and in an alloy it also counts how the atoms share the space.", "Our own script averages the atoms' charges, and gives any maximum of the density on a bond between two like atoms of a non-metal or metalloid to those atoms.", "The remaining notes are on the crystal's structure and ground state.", "In our tests on ten oxides and oxychlorides of divalent Cu, the gap in r²SCAN with a U missed measured ones by 0.4 eV on average, and was from 1.0 too narrow to 0.4 too wide.", "r²SCAN+U can choose the wrong magnetic order, or give one to a crystal that really has none."], "structure": {"cell": {"a": 10.358, "b": 5.39, "c": 11.274, "beta": 110.84}, "sites": [["K", "4i", 0.3609, 0, 0.5759], ["Cu", "2a", 0, 0, 0], ["Cu", "4i", 0.2349, 0, 0.2415], ["As", "4i", 0.0803, 0, 0.692], ["As", "4i", 0.3268, 0, 0.9561], ["O", "4i", 0.0909, 0, 0.3573], ["O", "4i", 0.1423, 0, 0.8589], ["O", "8j", 0.1218, 0.2457, 0.1164], ["O", "8j", 0.1441, 0.2548, 0.6457]], "relaxed_in": "r²SCAN+U (U = 3 eV on Cu)", "starting_structure": "a measured one from the Crystallography Open Database"}, "values": {"mean_charges_e": {"K": 0.88, "Cu": 1.27, "As": 2.28, "O": -1.22}, "charges_of_unlike_sites_e": {"As1": 2.79, "As2": 1.77}, "mean_basin_volumes_Å3": {"K": 19.2, "Cu": 10.3, "As": 12.0, "O": 14.6}}, "ground_state": {"method": "r²SCAN+U", "program": "our DFT code", "energy_above_hull_meV_per_atom": 0, "magnetic_order": "antiferromagnetic"}, "run_times": {"this_property": ["Our DFT code, r²SCAN+U single point with Bader charges (42 atoms, 96 k-points, spin-polarised): 3.8 min on 16 vCPUs (AMD EPYC)."]}}